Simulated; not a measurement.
{"formula": "CoO", "space_group": "P6_3mc", "property": "piezoelectric response", "method": {"name": "r²SCAN+U (U = 2.3 eV on Co), from the Berry phases and stresses of strained cells, the Born charges and the vibrations at Γ, at 0 K, with those charges from Berry phases, and with the electronic permittivity in HSE06, in its magnetic order and averaged over that order's domains", "program": "dft", "known_error": "In our tests of r²SCAN on three crystals like wurtzite, d₃₃ was 2 to 20% from the measured one, and a soft crystal's coefficients, or those whose electrons' and atoms' parts largely cancel, can be much further off; none of those tests was on a magnet."}, "notes": ["Perturbation theory here doesn't take r²SCAN with spin, so the electronic permittivity, on which k² and g rest in part, is HSE06's. In our tests HSE06's electronic permittivity was 5% below the measured one in MnO, and 7 to 25% below PBEsol+U's in four oxides.", "The coefficients are the independent ones of one structural domain, in Voigt's notation, with x along a and y in the plane of a and b. e is for a held strain, and d for a free crystal.", "The remaining notes are on the crystal's structure and ground state.", "A non-collinear magnetic order, of which none was calculated, may be lower.", "In our tests on oxides, the gap in r²SCAN with a U missed measured ones by 0.5 eV on average, and was about as often too wide as too narrow.", "r²SCAN+U can choose the wrong magnetic order, or give one to a crystal that really has none."], "caution": "The crystal's structure or ground state is in some doubt; see the notes after the results.", "structure": {"cell": {"a": 3.246, "c": 5.233}, "sites": [["Co", "2b", "1/3", "2/3", 0], ["O", "2b", "1/3", "2/3", 0.3799]], "relaxed_in": "r²SCAN+U (U = 2.3 eV on Co)", "starting_structure": "a calculated one from the Materials Project"}, "values": {"largest_longitudinal_e_C_per_m2": 0.77, "largest_longitudinal_d_pC_per_N": 7.7, "largest_shear_d_pC_per_N": 10.9, "size_of_hydrostatic_d_pC_per_N": 0.0, "largest_longitudinal_g_mV_m_per_N": 95.6, "largest_thickness_coupling_k2_percent": 3.7, "largest_shear_thickness_coupling_k2_percent": 6.8, "largest_clamped_film_e31f_C_per_m2": 0.76, "largest_harvesting_figure_GPa": 7.7, "e_C_per_m2": {"e15": -0.27, "e31": -0.35, "e33": 0.77}, "d_pC_per_N": {"d15": -8.9, "d31": -3.9, "d33": 7.7}, "elastic_constants_GPa": {"C11": 193, "C12": 125, "C13": 114, "C33": 213, "C44": 29.9}}, "ground_state": {"method": "r²SCAN+U", "program": "dft", "energy_above_hull_meV_per_atom": 0, "magnetic_order": "antiferromagnetic"}, "notes_on_the_results": {"notes": ["The longitudinal e is largest in size along c, at +0.77 C/m². Of that, −0.84 comes from the electrons with the atoms held, and +1.61 from the atoms' shifts, which follow the vibration at 424 cm⁻¹ (79% O and 21% Co, by kinetic energy).", "A plate's most nearly longitudinal thickness vibration has a coupling k² of up to 3.7%, with the plate's normal along c. Along it, the static permittivity with the cell held is 8.2, and the stiffness against stretching is 213 GPa. A shear thickness vibration's k² is up to 6.8%, with the normal along any direction 32° from c. Its motion is along (x, y, z) = (0.89, 0.00, −0.46) if the normal lies between x and z, with an e of 0.47 C/m² in size and a stiffness at zero field of 41.3 GPa. The static permittivity along that normal is 8.1.", "In a film that its substrate holds in the plane, the transverse coefficient e₃₁,f, which is the charge on its faces for a stretch in the plane, is up to 0.76 C/m² in size, with the film's normal along c. With that normal, e₃₁,f is −0.76 C/m² for any stretch in the plane. Of the −0.76, +0.92 comes from the electrons with the atoms held, and −1.68 from the atoms' shifts, which follow the vibration at 424 cm⁻¹ (79% O and 21% Co, by kinetic energy). The harvesting figure e₃₁,f²/ε is up to 7.7 GPa, with the normal along c, where the film's relative permittivity is 8.5.", "In size, the largest longitudinal d is 7.7 pC/N, along c. The largest voltage coefficient g of a plate with electrodes on its faces, which is d over the free crystal's permittivity, both along its normal, is 95.6 mV m/N, along c. The largest shear coefficient of any cut is 10.9 pC/N in size, with the field along any direction 31° from c, and the shear in a plane that contains the field. The hydrostatic coefficient, which is the polarisation that an equal pressure on all sides gives, is 0.0 pC/N in size. For a field along the polar axis, in whichever sense gives the larger result, the least of the three principal strain coefficients is −4.9 pC/N.", "For comparison, the crystal was relaxed again and calculated wholly in PBEsol, with a U of 3.32 eV on Co. Its volume there is 2.2% smaller. That gives a largest longitudinal e of 0.62 C/m² and d of 6.0 pC/N. That relaxation, and any run in PBEsol with phonons or Berry phases, count in this record's times, but not in its values.", "The remaining notes are on the crystal's structure and ground state.", "The lowest calculated mixture of competing phases rests on the fitted energy of Co, with which that metal's compounds are usually off by 0.1 eV for each of its atoms, and seldom by over 0.3. Alloys and other metal-rich compounds of Co are left out in r²SCAN+U, and one of them might lower the mixture."]}, "run_times": {"this_property": ["r²SCAN+U finite-difference Γ-point phonons with their ground state (16 atoms, 120 k-points, spin-polarised): 22 min on 16 vCPUs (AMD EPYC).", "r²SCAN+U single point with Berry-phase polarisation, 20 runs (16 atoms, spin-polarised): from 74 s (210 k-points) to 4.7 min (294 k-points) on 16 vCPUs (AMD EPYC), summing to 60 min.", "HSE06 single point (16 atoms, 48 k-points, spin-polarised): 4.3 min on 16 vCPUs (AMD EPYC).", "HSE06 DFPT permittivity and Born charges with their ground state (16 atoms, 48 k-points, 192-point k-mesh for the field's response in a reduced basis, 18-point k-mesh for the exact exchange in that response, spin-polarised): 84 min on 32 vCPUs (AMD EPYC).", "PBEsol+U single point, 6 runs (16 atoms, spin-polarised): from 12 s (48 k-points) to 38 s (256 k-points) on 4 vCPUs (AMD EPYC), summing to 2.0 min.", "PBEsol+U search for the lowest filling of the orbitals, 2 runs (16 atoms, 3×3×3 k-mesh, spin-polarised, light settings): 19 to 57 s each on 4 vCPUs (AMD EPYC).", "PBEsol+U relaxation (16 atoms, 96 k-points, spin-polarised, 6 steps): 16 s on 16 vCPUs (AMD EPYC).", "PBEsol+U single point with band energies (16 atoms, 200 k-points, bands at 142 k-points, spin-polarised): 28 s on 16 vCPUs (AMD EPYC).", "PBEsol+U single point with band energies (16 atoms, 200 k-points, bands at 4 k-points, spin-polarised): 42 s on 4 vCPUs (AMD EPYC).", "PBEsol+U DFPT Γ-point phonons, permittivity and Born charges with their ground state (16 atoms, 120 k-points, 480-point k-mesh for the field's response in a reduced basis, spin-polarised): 25 min on 16 vCPUs (AMD EPYC).", "PBEsol+U single point with Berry-phase polarisation, 7 runs (16 atoms, 504 k-points, spin-polarised): 1.9 to 3.4 min each on 16 vCPUs (AMD EPYC), summing to 19 min.", "Together these used 80 vCPU-hours."]}}